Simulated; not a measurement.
{"formula": "Pd3PtZn4", "space_group": "Pmmm", "property": "plasma frequency and Fermi velocity", "method": {"name": "r²SCAN", "program": "The DFT code and BoltzTraP2 26.3.1", "known_error": "In our tests on 28 metals, its plasma frequencies missed the measured ones by 13% in the median and were mostly too high, most of all in the magnets Fe and FeSn, at 1.7 and 2.6 times the measured."}, "notes": ["BoltzTraP2 interpolated the bands from 768 irreducible k-points. The sums over the Fermi surface are at 300 K, without spin–orbit coupling. The plasma frequency is Drude's, unscreened. All electrons are taken to have one mean free path λ, which isn't calculated. Correlations that make electrons heavier are left out."], "structure": {"cell": {"a": 2.902, "b": 4.389, "c": 8.784}, "sites": [["Pd", "1a", 0, 0, 0], ["Pd", "2r", 0, 0.5, 0.2476], ["Pt", "1c", 0, 0, 0.5], ["Zn", "1f", 0.5, 0.5, 0], ["Zn", "1h", 0.5, 0.5, 0.5], ["Zn", "2s", 0.5, 0, 0.2496]], "relaxed_in": "r²SCAN", "starting_structure": "a calculated one from the Alexandria database"}, "values": {"plasma_frequency_eV": 6.82, "rms_fermi_velocity_1e5_m_per_s": 9.5, "resistivity_times_mean_free_path_1e-16_ohm_m2": 10.6, "lowest_plasma_frequency_eV": 5.98, "highest_plasma_frequency_eV": 7.36, "resistivity_times_mean_free_path_along_best_axis_1e-16_ohm_m2": 8.73, "resistivity_times_mean_free_path_along_worst_axis_1e-16_ohm_m2": 15.4}, "ground_state": {"method": "r²SCAN", "program": "dft", "energy_above_hull_meV_per_atom": 15, "magnetic_order": "none"}, "notes_on_the_results": {"notes": ["The plasma frequency is 7.36 eV along b, 7.05 along c and 5.98 along a, with a root mean square of 6.82. On their own k-mesh, these sums have 0.28 states per eV and atom at the Fermi level.", "The resistivity times λ is 8.73 × 10⁻¹⁶ Ω m² along b, 9.67 along c and 15.4 along a, with a harmonic mean of 10.6."]}, "run_times": {"this_property": ["r²SCAN single point with band energies (8 atoms, 420 k-points, bands at 130 k-points): 21 s on 4 vCPUs (AMD EPYC).", "r²SCAN single point with band energies, 4 runs (8 atoms, 420 k-points): from 9 s (bands at 322 k-points) to 14 s (bands at 320 k-points) on 16 vCPUs (AMD EPYC), summing to 46 s.", "BoltzTraP2, band interpolation and Boltzmann transport, 3 runs (8 atoms, 6 bands): from 9 s (130 irreducible k-points) to 14 s (768 irreducible k-points) on 4 vCPUs (AMD EPYC), summing to 33 s.", "Together these used 16 vCPU-minutes."]}}